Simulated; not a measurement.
{"material": "amorphous Sn₅₅Zn₂₁Mg₁₇In₇ oxide", "family": "amorphous oxide semiconductors", "design": {"base": "Sn", "second": "Mg", "second_percent": 17, "third": "Zn", "third_percent": 21, "fourth": "In", "fourth_percent": 7}, "nominal_atomic_percent": {"In": 2.71, "Mg": 6.58, "O": 61.32, "Sn": 21.28, "Zn": 8.12}, "method": "One cell of this glass, which learned potentials quenched from the melt and DFT then relaxed. One cell's values scatter about the glass's. Springs kept the hot anions from pairing. So fast a quench leaves more disorder than a real glass has, and the composition may really crystallise or unmix. VASP then calculated the cells in r²SCAN+rVV10 at one k-point, without spin. A cell counts as relaxed if no force is over 0.15 eV/Å. A learned potential proposes how the ions follow a strain or a field, and directions in which it slides are pinned. That can leave one cell's modulus a fifth too high. The moduli are Voigt's averages, an upper bound. Neighbours are counted within 1.32 times the cation's usual distance to its three nearest anions, and their means are over the cations. The mean bond length averages each kind of bond's median. The formation energy is from the elements' crystals and molecules, whose runs had their own cutoff and k-meshes, with no correction. The electrons' responses are plain r²SCAN's. The spectrum is of independent electrons on a finer mesh, with the empty bands raised by HSE06's shift. Tauc's line is fitted where α is 30,000 to 200,000 per cm, and no gap is given where it ends well below the cells' lowest transitions. The index is at 633 nm, from ε∞ in a finite field, with that spectrum's dispersion.", "check_against_measurements": {"summary": "Against measurements on dense films and bulk glasses of oxides and oxynitrides, this method's mean error, and its root-mean-square error in a change, were: density 1% low and 5% (45 cases); Young's modulus 18% low and 21% (29 cases); index 1% high and 3% (34 cases); dielectric constant κ 3% low and 37% (76 cases); Tauc gap 13% low and 23% (31 cases, and 1 with no value). Over amorphous materials of all sorts, they were 1% high and 2% for 50 bond lengths, and 1% high and 13% for 53 coordination numbers. No formation energy or thermal conductivity was compared.", "properties": {"density": {"bar": "met", "least_change_taken_as_resolved": "12%"}, "Young's modulus": {"bar": "missed, with an error in a change of 21% (23% among films), against a bar of 11% and 64% for predicting no change", "least_change_taken_as_resolved": "26%"}, "refractive index": {"bar": "missed, with an error in a change of 4.1% among films, against a bar of 3.5% and 19% for predicting no change", "least_change_taken_as_resolved": "7%"}, "dielectric constant κ": {"bar": "missed, with an error in a change of 37% (45% among films), against a bar of 15% and 90% for predicting no change", "least_change_taken_as_resolved": "57%"}, "mean bond length": {"bar": "missed, with an error in a change of 2.7% among films, against a bar of 2% and 22% for predicting no change", "least_change_taken_as_resolved": "4%"}, "mean coordination number": {"bar": "missed, with an error in a change of 13% (15% among films), against a bar of 10% and 69% for predicting no change", "least_change_taken_as_resolved": "17%"}}}, "atoms_in_the_cell": {"In": 2, "Mg": 7, "O": 63, "Sn": 22, "Zn": 9}, "density_g_per_cm3": 6.09, "youngs_modulus_gpa": 126.938, "mean_coordination": 5.45, "mean_bond_length_angstrom": 2.055, "formation_energy_ev_per_atom": -1.904, "bulk_modulus_gpa": 117.897, "shear_modulus_gpa": 48.062, "failures": [], "structure_from_the_learned_potential": {"cubic_cell_side_angstrom": 10.812, "positions_angstrom": {"In": [[1.946, 0.691, 0.465], [6.839, 0.945, 10.363]], "Mg": [[8.367, 6.075, 0.461], [2.375, 3.633, 2.434], [0.347, 10.352, 3.673], [7.96, 0.308, 2.615], [2.755, 8.907, 9.192], [5.496, 7.001, 5.718], [4.313, 3.503, 0.363]], "O": [[10.578, 4.1, 8.542], [2.429, 10.176, 6.078], [6.424, 4.158, 4.81], [3.164, 3.094, 4.252], [4.808, 1.232, 10.535], [8.032, 1.875, 6.182], [4.408, 4.377, 2.266], [1.611, 5.117, 3.683], [9.499, 0.907, 3.85], [3.447, 7.137, 1.758], [0.524, 6.881, 5.609], [9.081, 7.804, 10.674], [0.684, 10.355, 1.718], [2.073, 4.52, 0.69], [4.708, 8.626, 9.162], [1.55, 8.365, 10.614], [2.788, 1.776, 7.02], [4.78, 5.47, 10.665], [0.452, 7.08, 1.696], [1.596, 8.545, 3.818], [0.61, 1.975, 10.281], [10.607, 3.566, 5.58], [2.0, 4.98, 7.126], [4.334, 4.11, 6.383], [7.221, 5.178, 1.969], [1.253, 1.186, 4.269], [9.759, 7.167, 7.881], [5.188, 1.54, 5.376], [10.388, 0.913, 6.974], [7.755, 6.652, 5.729], [6.501, 3.117, 0.127], [3.345, 3.245, 9.399], [9.961, 9.308, 5.0], [6.416, 7.349, 0.671], [8.508, 1.396, 1.009], [7.353, 9.88, 9.74], [8.819, 3.744, 3.389], [0.449, 3.032, 2.064], [2.694, 6.232, 9.237], [5.367, 8.936, 6.148], [10.234, 10.047, 9.846], [8.513, 2.006, 9.032], [2.482, 0.108, 9.158], [5.235, 6.129, 7.782], [3.437, 10.101, 1.064], [6.283, 2.009, 2.625], [0.272, 5.897, 10.2], [9.07, 4.135, 0.287], [9.237, 6.773, 3.521], [5.758, 3.161, 8.321], [7.432, 10.156, 4.357], [6.402, 10.496, 1.473], [3.232, 2.045, 1.549], [3.479, 6.769, 5.364], [6.044, 6.763, 3.686], [1.612, 8.065, 7.736], [4.054, 10.748, 3.677], [8.195, 9.741, 7.202], [8.941, 9.361, 1.998], [7.454, 5.656, 9.565], [5.649, 0.577, 8.023], [7.167, 7.791, 8.387], [8.015, 4.138, 7.334]], "Sn": [[5.708, 6.896, 9.598], [4.707, 0.657, 1.814], [6.27, 2.934, 6.391], [0.474, 6.737, 3.614], [5.245, 6.142, 1.886], [9.69, 2.841, 7.208], [10.559, 2.619, 3.85], [2.155, 8.228, 5.825], [7.701, 5.484, 4.008], [3.808, 4.783, 8.234], [10.595, 8.856, 0.754], [3.974, 1.469, 8.668], [7.8, 3.193, 1.708], [0.766, 6.163, 8.238], [3.086, 1.182, 5.098], [2.069, 6.492, 0.374], [6.101, 9.48, 7.911], [8.936, 8.817, 8.899], [8.881, 0.103, 5.697], [0.26, 3.878, 10.752], [2.776, 4.818, 5.298], [7.507, 3.722, 9.316]], "Zn": [[5.134, 3.214, 3.655], [9.742, 1.068, 10.304], [5.604, 10.401, 4.889], [9.52, 7.658, 5.964], [7.946, 6.093, 7.591], [8.433, 8.586, 3.707], [2.883, 8.93, 2.4], [1.358, 0.416, 7.507], [7.375, 8.979, 0.786]]}}, "structure_relaxed_by_dft": {"cubic_cell_side_angstrom": 10.791, "positions_angstrom": {"In": [[1.944, 0.681, 0.458], [6.832, 0.947, 10.348]], "Mg": [[8.389, 6.054, 0.468], [2.376, 3.629, 2.43], [0.334, 10.328, 3.662], [7.939, 0.312, 2.617], [2.745, 8.892, 9.164], [5.479, 6.977, 5.7], [4.292, 3.499, 0.368]], "O": [[10.569, 4.092, 8.526], [2.426, 10.158, 6.072], [6.411, 4.151, 4.799], [3.148, 3.078, 4.243], [4.802, 1.225, 10.506], [8.01, 1.878, 6.166], [4.396, 4.374, 2.271], [1.593, 5.09, 3.682], [9.473, 0.911, 3.843], [3.443, 7.126, 1.763], [0.519, 6.855, 5.6], [9.058, 7.794, 10.655], [0.694, 10.33, 1.719], [2.094, 4.505, 0.681], [4.694, 8.614, 9.136], [1.546, 8.352, 10.588], [2.778, 1.785, 6.999], [4.764, 5.455, 10.635], [0.454, 7.061, 1.693], [1.583, 8.526, 3.814], [0.623, 1.968, 10.25], [10.603, 3.556, 5.574], [1.998, 4.967, 7.124], [4.333, 4.104, 6.376], [7.206, 5.171, 1.959], [1.246, 1.182, 4.248], [9.741, 7.159, 7.877], [5.179, 1.528, 5.347], [10.362, 0.91, 6.962], [7.751, 6.643, 5.713], [6.484, 3.114, 0.132], [3.325, 3.236, 9.383], [9.94, 9.291, 4.993], [6.386, 7.348, 0.675], [8.5, 1.391, 1.012], [7.332, 9.863, 9.723], [8.808, 3.74, 3.39], [0.449, 3.05, 2.045], [2.69, 6.231, 9.222], [5.334, 8.91, 6.136], [10.22, 10.029, 9.817], [8.496, 2.003, 9.015], [2.476, 0.104, 9.132], [5.232, 6.121, 7.762], [3.436, 10.072, 1.042], [6.279, 1.999, 2.618], [0.266, 5.886, 10.196], [9.057, 4.113, 0.284], [9.216, 6.751, 3.488], [5.744, 3.163, 8.313], [7.412, 10.129, 4.346], [6.395, 10.47, 1.48], [3.228, 2.043, 1.548], [3.469, 6.742, 5.341], [6.04, 6.763, 3.678], [1.601, 8.046, 7.716], [4.03, 10.704, 3.66], [8.171, 9.735, 7.188], [8.937, 9.349, 2.002], [7.443, 5.657, 9.566], [5.633, 0.588, 7.978], [7.153, 7.78, 8.365], [8.008, 4.137, 7.323]], "Sn": [[5.7, 6.891, 9.58], [4.695, 0.644, 1.805], [6.246, 2.926, 6.378], [0.469, 6.718, 3.609], [5.238, 6.134, 1.883], [9.67, 2.835, 7.199], [10.544, 2.618, 3.836], [2.154, 8.21, 5.81], [7.689, 5.474, 3.998], [3.809, 4.779, 8.233], [10.58, 8.837, 0.751], [3.96, 1.467, 8.648], [7.786, 3.186, 1.71], [0.761, 6.147, 8.229], [3.075, 1.169, 5.086], [2.076, 6.483, 0.379], [6.086, 9.469, 7.888], [8.91, 8.807, 8.883], [8.855, 0.106, 5.684], [0.273, 3.865, 10.737], [2.762, 4.791, 5.297], [7.492, 3.725, 9.305]], "Zn": [[5.12, 3.191, 3.652], [9.731, 1.064, 10.284], [5.582, 10.361, 4.867], [9.503, 7.651, 5.963], [7.931, 6.085, 7.581], [8.388, 8.553, 3.697], [2.872, 8.925, 2.401], [1.349, 0.424, 7.494], [7.368, 8.958, 0.799]]}}, "run_times": ["melt and quench on the learned potential PET-MAD-S 1.6 (with VASP's single points, to correct its pressure), 6 runs (98 to 103 atoms): 2,415 to 5,076 s each on 16 vCPUs (AMD EPYC, Intel Xeon).", "r²SCAN+rVV10 relaxation in VASP, 6 runs (98 to 103 atoms): 679 to 2,291 s each on 16 vCPUs (AMD EPYC, Intel Xeon).", "r²SCAN response to a field in VASP, 4 runs (98 to 101 atoms): 1,246 to 4,364 s each on 16 vCPUs (AMD EPYC, Intel Xeon).", "r²SCAN+rVV10 force constants in VASP, 4 runs (98 to 101 atoms): 1,567 to 2,166 s each on 16 vCPUs (AMD EPYC, Intel Xeon).", "r²SCAN+rVV10 elastic constants in VASP, with no result: 3,330 s on 16 vCPUs (Intel Xeon).", "HSE06 levels in VASP, 4 runs (98 to 101 atoms): 260 to 712 s each on 16 vCPUs (AMD EPYC, Intel Xeon).", "r²SCAN optical spectrum in VASP, 4 runs (98 to 101 atoms): 1,764 to 3,314 s each on 16 vCPUs (AMD EPYC).", "r²SCAN+rVV10 elastic constants in VASP, 5 runs (98 to 103 atoms): 2,797 to 7,928 s each on 16 vCPUs (AMD EPYC)."]}